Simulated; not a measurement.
{"formula": "CsTlIBr", "space_group": "R3m", "property": "Bader charges", "method": {"name": "r²SCAN+rVV10, with Bader's analysis of the density", "program": "our DFT code", "known_error": "In our tests on over 100 crystals, our DFT code's and VASP's mean charges of an element differed by 0.01 e in the median, and by about 0.3 e at most, in perchlorates, where our DFT code's match a calculation with all the electrons."}, "notes": ["A Bader charge is not an oxidation state: in a salt it's usually smaller, and in an alloy it also counts how the atoms share the space.", "Our own script averages the atoms' charges, and gives any maximum of the density on a bond between two like atoms of a non-metal or metalloid to those atoms.", "The values leave out spin–orbit coupling.", "The remaining notes are on the crystal's structure and ground state.", "Without spin–orbit coupling, the gap in r²SCAN+rVV10 of a halide of Tl or Pb is typically about 10% too narrow.", "With spin–orbit coupling a gap in r²SCAN+rVV10 is usually too narrow, so it needn't be nearer the real one than the gap without."], "values": {"mean_charges_e": {"Cs": 0.81, "Tl": 0.64, "I": -0.69, "Br": -0.76}, "mean_basin_volumes_Å3": {"Cs": 39.6, "Tl": 33.9, "I": 55.1, "Br": 44.0}}, "structure": {"cell": {"a": 4.874, "c": 25.944}, "sites": [["Cs", "3a", 0, 0, 0], ["Tl", "3a", 0, 0, 0.157], ["I", "3a", 0, 0, 0.5688], ["Br", "3a", 0, 0, 0.7514]], "relaxed_in": "r²SCAN+rVV10", "starting_structure": "a calculated one from the Alexandria database"}, "ground_state": {"method": "r²SCAN+rVV10", "program": "our DFT code", "energy_above_hull_meV_per_atom": 67, "magnetic_order": "none"}, "notes_on_the_results": {"notes": ["The basins leave out 3% of the cell, where the density is under 0.001 electrons per bohr³."]}, "run_times": {"this_property": ["Our DFT code, r²SCAN+rVV10 single point with Bader charges (4 atoms, 256 k-points): 23 s on 4 vCPUs (Intel Xeon)."]}}